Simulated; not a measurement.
{"formula": "Al2AsP", "space_group": "P-4m2", "property": "self-trapping of a carrier as a small polaron", "of": {"carrier": "hole"}, "method": {"name": "r²SCAN supercell at one k-point, searched from several distortions in PBEsol, with the carrier's self-interaction avoided by taking its energy from an orbital of the distorted, neutral cell and its forces from a run with a twentieth of it", "program": "VASP 6.6.1, with our DFT code for the permittivities", "known_error": "In 34 cases in oxides and halides, of which only three were free holes, it agreed with measurement on whether a carrier traps itself."}, "notes": ["A starting distortion around a single atom was calculated for As and P, and for no other element.", "The remaining notes are on the crystal's structure and ground state.", "The gap in r²SCAN is typically 20 to 30% too narrow, by our tests."], "caution": "Some of these results are doubtful; see the notes after them.", "structure": {"cell": {"a": 3.943, "c": 5.578}, "sites": [["Al", "2g", 0, 0.5, 0.2581], ["As", "1a", 0, 0, 0], ["P", "1c", 0.5, 0.5, 0.5]], "relaxed_in": "r²SCAN", "starting_structure": "a calculated one, made by putting other elements into a structure from the Materials Project or the Crystallography Open Database and relaxing it with the learned potential PET-OMat"}, "values": {"trapping_energy_eV": 0.0}, "ground_state": {"method": "r²SCAN", "program": "our DFT code", "energy_above_hull_meV_per_atom": 7, "magnetic_order": "none"}, "notes_on_the_results": {"notes": ["The supercell has 48 atoms, and its images lie 10.4 Å apart. In that cell, at one mean-value k-point, away from Γ, VASP relaxed two starting distortions with PBEsol, in which none bound the hole, and then the likeliest of them with r²SCAN. In r²SCAN, at that k-point, the undistorted cell's highest filled orbital is 64% on As, 23% on P and 13% on Al, counting only what lies within spheres about the atoms.", "No self-trapped hole was found. From the likeliest starting structure it spread too far to count as localised in both functionals, even when the forces that it exerts on the atoms were artificially increased. So the trapping energy is given as 0. A large polaron, wider than the cell, isn't ruled out.", "Another form of this crystal is 3 meV per atom lower, so this one may be unstable to a distortion that this supercell can't hold."]}, "run_times": {"this_property": ["Our DFT code, r²SCAN single point (4 atoms, 96 k-points): 5 s on 4 vCPUs (AMD EPYC).", "Our DFT code, r²SCAN DFPT Γ-point phonons, permittivity and Born charges with their ground state (4 atoms, 245 k-points, 700-point k-mesh for the density and further k-points of its own for the field's response): 57 s on 4 vCPUs (AMD EPYC).", "pydefect, finite-size charge corrections: 2 s on 4 vCPUs (AMD EPYC)."]}}